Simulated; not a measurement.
{"material": "amorphous Hf₅₄Al₂₃Sr₂₃ oxynitride with 50% N", "nominal_atomic_percent": {"Al": 9.9, "Hf": 23.24, "N": 28.49, "O": 28.49, "Sr": 9.9}, "how_its_cells_were_made": "The learned potential PET-MAD-S 1.6 cooled 6 melts of about 101 atoms (starting temperature 4400 to 4500 K) at 98 to 99 K/ps, with its pressure corrected to DFT's, to 45% of their starting temperature, and then to 300 K in a few ps. VASP, in r²SCAN+rVV10 without spin, then relaxed each glass's atoms and volume at 0 K. Springs kept the hot anions from pairing. So fast a quench leaves more disorder than a real glass has, and the composition may really crystallise or unmix.", "cell": "Number 3 of 6. One cell's values scatter about the glass's.", "atoms_in_the_cell": {"Al": 10, "Hf": 24, "N": 30, "O": 29, "Sr": 11}, "structure": {"method": "A learned potential's quench, last relaxed in r²SCAN+rVV10 by our DFT code.", "cubic_cell_side_angstrom": 11.401, "positions_angstrom": {"Al": [[3.03, 10.26, 7.34], [3.42, 3.34, 9.83], [2.74, 8.0, 0.56], [8.63, 2.78, 9.71], [10.3, 6.79, 7.4], [0.45, 2.21, 10.15], [8.71, 3.96, 4.06], [3.04, 9.24, 2.69], [2.61, 5.96, 3.17], [5.79, 1.8, 8.84]], "Hf": [[0.33, 2.3, 4.02], [0.0, 8.31, 4.24], [10.08, 1.9, 1.32], [4.43, 5.3, 0.81], [7.63, 11.33, 11.21], [2.11, 2.56, 1.35], [1.05, 4.76, 8.4], [10.53, 2.93, 6.82], [4.96, 10.98, 1.71], [7.19, 1.62, 3.28], [3.23, 0.12, 10.46], [3.47, 0.68, 4.55], [9.65, 6.02, 10.18], [4.11, 3.47, 3.6], [5.54, 2.37, 0.48], [5.51, 8.32, 11.28], [8.59, 8.68, 8.95], [0.33, 5.35, 5.37], [5.98, 2.34, 6.16], [9.9, 10.88, 3.98], [6.07, 10.02, 8.48], [5.93, 6.22, 3.31], [2.56, 2.25, 7.24], [3.71, 4.99, 6.54]], "N": [[7.71, 5.5, 3.76], [0.29, 2.99, 2.0], [6.58, 0.87, 1.5], [2.63, 0.37, 6.4], [2.82, 4.53, 1.93], [10.09, 9.12, 2.96], [2.45, 2.02, 3.41], [1.87, 5.97, 6.75], [10.42, 3.82, 4.72], [0.21, 5.9, 9.82], [0.95, 6.42, 3.7], [3.07, 4.12, 8.27], [4.05, 5.48, 4.27], [3.9, 1.2, 0.85], [3.89, 1.63, 9.24], [5.31, 1.52, 4.17], [3.97, 3.0, 5.79], [4.17, 10.36, 3.55], [10.14, 2.51, 10.77], [8.08, 10.61, 9.34], [10.7, 4.93, 7.29], [6.04, 6.69, 1.2], [6.45, 8.18, 9.54], [5.53, 3.78, 2.09], [6.14, 0.65, 7.34], [0.65, 2.43, 8.29], [8.71, 2.8, 2.52], [7.0, 1.86, 10.32], [3.58, 9.62, 0.83], [4.81, 4.06, 10.76]], "O": [[10.56, 8.44, 8.14], [4.62, 9.57, 7.12], [2.42, 10.35, 9.03], [5.2, 6.21, 6.9], [8.69, 6.64, 8.2], [5.98, 7.87, 4.35], [1.1, 8.07, 0.19], [7.51, 9.23, 7.06], [9.22, 7.98, 10.68], [6.6, 9.71, 0.92], [1.91, 9.05, 6.76], [1.47, 9.4, 3.35], [10.61, 1.14, 5.54], [9.02, 2.36, 8.01], [1.22, 3.22, 5.8], [10.42, 7.0, 5.64], [1.82, 3.38, 10.73], [5.98, 3.34, 7.89], [3.18, 7.44, 2.28], [9.34, 11.4, 0.78], [11.07, 0.62, 2.85], [1.3, 0.87, 11.11], [10.65, 9.82, 5.45], [8.26, 4.52, 10.0], [5.18, 10.66, 10.22], [7.63, 2.85, 5.08], [9.63, 5.88, 0.75], [7.99, 0.01, 4.24], [3.79, 7.0, 10.98]], "Sr": [[0.28, 10.76, 7.26], [8.49, 7.9, 1.61], [0.12, 10.11, 1.05], [6.16, 10.11, 5.15], [3.62, 7.86, 5.62], [1.46, 7.99, 9.04], [7.53, 6.92, 5.99], [0.49, 5.51, 1.04], [7.8, 4.55, 1.07], [6.19, 5.51, 9.0], [8.54, 0.22, 7.04]]}}, "density": {"method": "The volume that VASP's r²SCAN+rVV10 gave after the learned potential's quench.", "known_error": "It was 4% from the measured density (root mean square) in 45 oxide glasses and dense films.", "g_per_cm3": 7.17}, "thermal_conductivity": {"method": "Calculated by the harmonic theory of Allen and Feldman, in r²SCAN+rVV10 without spin, by our plane-wave PAW DFT code. That relaxed the cell's atoms again at its volume, to 0.003 eV/Å, and found its force constants by perturbation theory, at 500 eV and Γ. They were interpolated to 4×4×4 wavevectors, with the long-ranged forces of the Born charges. A mode's diffusivity sums its couplings to the others by the heat flux, and we gave that sum's delta function a Gaussian's standard deviation of 1.1 meV, which is four spacings of the lower half of the modes. The modes have Bose–Einstein statistics, and the structure is frozen at every temperature. Anharmonicity, the long free paths of sound waves, any electrons' heat and a film's interfaces are left out.", "known_error": "It usually reads low, and it failed its check on films. For about 55 bulk oxide glasses at room temperature, it gave a median 0.8 of the measured value, and 0.65 to 1.1 for eight in ten. About a quarter of those were measured as diffusivities, which we multiplied by our own heat capacities. For 19 oxide and nitride films the median was 0.8 too, but that range was 0.5 to 1.6, and it predicted the changes between one laboratory's films no better than assuming none. In–Zn and In–Ga–Zn oxides read 0.45 to 0.75, and no oxide of Hf or Zr could be checked. Other temperatures are nearly unchecked, and the cold values can be much lower still, as Si₃N₄'s was at 100 K.", "at_300_k_w_per_m_k": 0.646, "along_x_y_and_z_at_300_k_w_per_m_k": [0.655, 0.648, 0.636], "by_temperature_w_per_m_k": {"100 K": 0.344, "150 K": 0.453, "200 K": 0.537, "250 K": 0.6, "300 K": 0.646, "400 K": 0.705, "500 K": 0.739, "600 K": 0.759}}, "dielectric_response": {"method": "Perturbation theory in r²SCAN+rVV10 by our DFT code, on a shifted 2×2×2 mesh, with the ions' part from the harmonic modes at Γ. One soft mode can dominate that part in a cell.", "known_error": "These weren't themselves checked against measurements. In 356 oxide cells both constants were a median 2% above those of a method in VASP, whose static constant erred by about 25% against measured oxides. That one was 1.6 to 1.8 times too high for five of nine films with much La or Zr, and only 0.4 to 0.6 of the four highest measured constants, those of Nb₂O₅, SrTa₂O₆, LaLuO₃ and a bismuth borate.", "electronic_dielectric_constant": 4.77, "static_dielectric_constant": 18.5, "mean_born_charges_e": {"Al": 2.73, "Hf": 4.25, "N": -2.94, "O": -2.42, "Sr": 2.63}}, "run_times": ["r²SCAN+rVV10 relaxation, perturbation theory with a field and Allen–Feldman sums in our DFT code (104 atoms): 872 s on 16 vCPUs (AMD EPYC)."]}